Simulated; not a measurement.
{"formula": "Ti6Ir5Cu", "space_group": "Immm", "property": "optical response and colour of a metal", "method": {"name": "r²SCAN", "program": "dft", "known_error": "In our tests on 21 metals, its reflectance near 633 nm missed the measured one by 4 percentage points in the median, but by 19 to 28 in copper, TiN and AuAl₂, and in an earlier test by 38 in VN."}, "notes": ["The spectrum is that of independent particles, without local fields or spin–orbit coupling. The free electrons' damping isn't calculated, but taken as 0.1 eV. The transitions between bands are smeared by 0.1 eV, and their lifetimes, which would smooth peaks and dips, are left out.", "A reflectance is a flat surface's at normal incidence, and the colour is that of its mirror reflection in daylight. They and ε are means over polarisations. The film is free-standing and has that mean ε, and the sunlight is AM1.5G. The sphere is far smaller than the wavelength, and a value for a range is a mean over photon energy. The dip is the lowest clear local minimum from 390 to 750 nm, and its place is only rough.", "The lowest plasmon is taken as the first energy at which ε₁ rises through zero with an ε₂ under 2, or under 5 if that zero is sharp. The strongest peak of energy loss can lie far higher. Over 8 eV ε₁ often grazes zero, so the plasmon can be many eV wide, and another zero could have counted. Its energy hasn't been tested against measurement."], "values": {"unscreened_plasma_energy_of_free_electrons_eV": 4.28, "least_unscreened_plasma_energy_over_polarisations_eV": 3.57, "polarisation_of_plasmon_and_onset": "along b", "lowest_plasmon_eV": 13.51, "interband_onset_eV": null, "reflectance_percent": {"450 nm": 49, "550 nm": 48, "633 nm": 53, "650 nm": 54}, "permittivity_at_633_nm": {"ε1": 4.2, "ε2": 20}, "dip_in_reflectance": {"wavelength_nm": 520, "reflectance_percent": 47}, "interband_ε2": {"0.5 eV": 44, "0.75 eV": 31, "1 eV": 29, "1.25 eV": 30, "1.5 eV": 28, "2 eV": 20, "3 eV": 21, "5 eV": 14}, "colour_CIELAB": {"L*": 75, "a*": 3, "b*": 0, "C*": 3}, "sunlight_absorbed_by_an_opaque_piece_percent": 43, "daylight_through_a_10_nm_film_percent": 22, "width_of_hyperbolic_range_eV": 0.0, "absorption_of_a_small_sphere_in_water_um2_per_um3": {"400 to 700 nm": 11, "700 to 1350 nm": 4.5}, "mean_interband_ε2_from_800_to_2500_nm": 31}, "structure": {"cell": {"a": 4.177, "b": 6.764, "c": 12.531}, "sites": [["Ti", "4g", 0, 0.2534, 0], ["Ti", "8l", 0, 0.2487, 0.3341], ["Ir", "2b", 0, 0.5, 0.5], ["Ir", "4i", 0, 0, 0.1678], ["Ir", "4j", 0.5, 0, 0.3357], ["Cu", "2c", 0.5, 0.5, 0]], "relaxed_in": "r²SCAN", "starting_structure": "a guess, made by putting other elements into a known structure and scaling its cell"}, "ground_state": {"method": "r²SCAN", "program": "dft", "energy_above_hull_meV_per_atom": 28, "magnetic_order": "none"}, "notes_on_the_results": {"notes": ["The free electrons' plasma energy is 4.28 eV (3.6 along a, 5.4 along b and 3.6 along c). The plasmon is given for light polarised along b, where the crystal conducts best. That polarisation's ε₁ first rises through zero at 2.11 eV, but with an ε₂ of 11 that is too damped to count as a plasmon. The lowest zero that is sharp, or has little loss, is the plasmon at 13.51 eV.", "Up to 8 eV, the mean ε₂ of the transitions between bands has a local peak of 24 at 3.2 eV. For light polarised along b, the ε₂ of the transitions between bands is already over 1 at 0.3 eV, the lowest energy that is looked at, so no onset is given. A clear window, in which it stays under 1 just above the plasmon, is looked for only where the plasmon lies under 5 eV.", "At 633 nm, by axis, ε is 6.8 + 24i along a, −3.1 + 13i along b and 8.8 + 25i along c.", "The absorption of a small sphere of it in water has no strong, clear peak between 0.5 and 5 eV, but rises to 36 μm² per μm³ by 5 eV. The sphere's plasmon needs ε₁ near −3.5 and a small ε₂.", "From 0.82 eV to 2.11 eV, ε₁ is negative for one polarisation and positive for another, and that is the widest of several such stretches. But to count as hyperbolic it has to be larger in size than ε₂ in both, and no such range is 0.05 eV wide. Within that stretch it comes nearest at 1.20 eV, where ε is 10 + 31i along a, −11 + 31i along b and 10 + 30i along c."]}, "run_times": {"this_property": ["r²SCAN single point with independent-particle optics (12 atoms, 432 k-points, 201 bands, k·p interpolation between the k-points): 3.0 min on 4 vCPUs (AMD EPYC)."]}}